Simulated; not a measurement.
{"step": "Mo(CH2CHCH2)Cp(CO)2* + H* → Mo(CH2CHCH2)(CO)2* + CpH*", "covered_by": "H*, 18 in the cell, or 10.8 a nm²", "abbreviations": {"CpH": "cyclopentadiene, C5H6", "Cp": "cyclopentadienyl, C5H5"}, "face": "Mo(321)", "about": "Part of a network of reactions for the thermal atomic layer deposition of Mo on itself. The slab was cut from the crystal at rev-vdW-DF2's lattice (a = 3.149 Å), and is 8.2 Å thick, with its lowest 45% of atoms held. It has narrow (110) terraces, between close-packed steps. In rev-vdW-DF2's tests of this slab with Cl, CO and an adatom, a finer k-mesh than the energies' moved an energy of adsorption by up to 0.02 eV (0.9%), a wider cell (where the site was the same) by 0.010 eV (0.5%), and more held layers by 0.007 eV (0.4%), where the percentages are of those energies' mean size.", "method": "Plane-wave PAW DFT in our DFT code. rev-vdW-DF2 made the structures and vibrations, from starts that learned potentials proposed, and r²SCAN+rVV10, optB88-vdW and RPBE are single points on those structures. optB88-vdW is close kin to rev-vdW-DF2, so their agreement shows little. RPBE has no dispersion, so it binds large fragments too weakly, to the slab and to each other. A star marks what is adsorbed. Energies are electronic, with no zero-point energy unless they say so. PET-MAD ran with D3 dispersion. The slab is Mo99, with its lowest 45 atoms held, in a cell of 1.67 nm² by 27.5 Å, with a dipole correction. Its k-mesh is 2×2 shifted for structures and 2×2 shifted for energies, which are extrapolated from a Gaussian smearing of 0.2 eV. Each energy had a search for lower electronic states. rev-vdW-DF2's also tested for a magnet, and the other methods have spin only where it found one. In a bond or a structure the slab's atoms are marked (s) and the layer's (l), and z is from the slab's highest atom under the layer alone. Atoms count as bonded within 1.22 times the sum of their covalent radii plus 0.1 Å, and hollows of different stacking aren't told apart. Wavenumbers are with the slab held still, so by the reduced mass the stretch of a bond to one of its atoms is too low, by up to about half where that atom is much the lighter. The layer is held still too, so the stretch of a heavy atom's bond to one of its light atoms can be several times too low. The layer's copies are spectators, and whatever the equation names is added to them. Every structure has that same count, which stay whole on the slab but are arranged anew, and its energy is taken against the layer alone, as its own search arranged it, which needn't be the lowest way. What is added can squeeze the spectators into the rest of a small cell, which can cost more than on a wide face at this coverage. Only a metal atom that is added, bare or in a complex, may bond to spectators, and not if one of its ligands is their like. Any other bond to one counts as another species, and so as another step. Whether such a layer would form, or last at a process's temperature, isn't tested here. Each reactant and product is at its lowest found, in a cell of its own with the whole layer. But Mo(CH2CHCH2)Cp(CO)2* was sought by landing the free molecule, so a lower form may lie behind a barrier. A path may pass through such a form, and the values still count from the given one.", "the_layer_alone_in_rev-vdW-DF2": {"copies_by_their_bonds": {"H to 2 Mo": 9, "H to 3 Mo": 9}}, "search": "The learned potential PET-MAD began 64 scans, tried tops in 80 further arrangements of the spectators, and refined the lowest. DFT tried 3 of its lowest paths, and a lower one may exist. Moves between sites, of the spectators too, are taken to be faster than the step.", "known_errors": ["Against 15 barriers of small molecules on Ru, Rh, Ir and NiAl, derived from measurements (three are those of functionals that match molecular beams, one of them RPBE), the mean absolute error was 0.41 eV (46% of the mean size) in rev-vdW-DF2, 0.50 (55%) in r²SCAN+rVV10, 0.35 (39%) in optB88-vdW and 0.16 (18%) in RPBE. On average rev-vdW-DF2 put the 7 from the gas 0.56 eV (77%) too low, the 5 splittings on the surface 0.29 eV (31%) too low and the 3 recombinations 0.28 eV (22%) too high. In rev-vdW-DF2, 29 differences between them of over 0.2 eV (0.87 on average) were 58% off, and 86% had the right sign. So rev-vdW-DF2 missed our pass mark (0.2 eV and 25%, with differences under 50% off and 85% right in sign). RPBE met it. Trends between faces are barely tested. No measured case had a halogen, a precursor or a large ligand, or was on Mo or a silicide.", "In all 26 whole reactions that were checked against tabulated enthalpies (of metal halides, carbonyls and RuO₄), all four methods put the way from the gaseous precursor to the film too far uphill, by a mean 1.6 to 1.9 eV a molecule (47% to 57% of the mean size). Their spread doesn't show this error, and how it's shared among the steps is unknown.", "That check is of clean faces. Among spectators only two values were checked, water's binding among O on Ru and CO's barrier to burning among O on Rh (with 0.44 of a layer, against the measured 0.5), and the mean absolute error was 0.18 eV (20% of the mean size) in rev-vdW-DF2, 0.33 (37%) in r²SCAN+rVV10, 0.18 (21%) in optB88-vdW and 0.27 (30%) in RPBE. These are too few for a pass.", "A lower arrangement may exist. A fragment that is no step's reactant has seldom had such a start.", "Of 161 random states and tops on covered faces, a search twice as long from another seed found one lower by over 0.1 eV for 29 (18%), by 1.12 eV at most, and only a higher one for 25. It found one for 1 of the 2 that had none.", "In 14 random cases with no spin in the narrower cells, VASP's r²SCAN+rVV10 gave the saddles' heights over their two ends within 0.008 eV of this program's on average (1.0% of their mean size), and 0.04 eV at worst."], "outcome": "The top is a saddle that was converged on DFT's forces, with a negative curvature along its mode. DFT relaxations from its two sides gave the structures before and after it. Those could stop at 0.05 eV/Å, so either may be a shelf and no true minimum. It's the highest point of a path of several stages, not all of which DFT followed.", "top_above_the_reactants_eV": {"covered": {"r²SCAN+rVV10": 2.15, "optB88-vdW": 1.63, "RPBE": 1.39}}, "rates": {"about": "By transition-state theory, at kT/h over the highest in free energy of the top and the two sides, with no tunnelling, diffusion or count of equivalent paths. Where two fragments meet, a constant is per site, and is to be multiplied by both coverages. The adsorbate's atoms vibrate harmonically on a rigid slab, with imaginary modes and those under 50 cm⁻¹ raised to that, which understates the entropy of what is loosely bound. They leave out the layer's own vibrations and the entropy of its arrangements. The products apart have no energy here, so no rise to them is counted.", "°C": [200, 300, 400], "forward": {"rev-vdW-DF2_zero_point_change_to_the_top_eV": 0.03, "rev-vdW-DF2_prefactor_over_the_top_at_300_°C_per_s": "5.4e+13", "log10_rate_constant_per_s": {"rev-vdW-DF2": [-6.8, -3.1, -0.5], "r²SCAN+rVV10": [-9.6, -5.4, -2.5], "optB88-vdW": [-4.0, -0.9, 1.4], "RPBE": [-1.4, 1.3, 3.2], "range": [8.2, 6.7, 5.7], "range_without_RPBE": [5.6, 4.5, 3.9]}}}, "in_rev-vdW-DF2": {"apart": {"Mo(CH2CHCH2)Cp(CO)2*": "Mo to 6 Mo; C to 3 Mo (×3); H to 1 Mo (×3); C to 1 Mo (×5); C to 2 Mo (×2); O to 1 Mo (×2)", "H*": "H to 2 Mo"}, "along_the_path": {"before": {"eV_against_the_top_on_the_structures_mesh": -0.57, "parting_Mo1–C10_Å": 2.37, "forming_C14–H24_Å": 2.51, "bonded": "Mo to 4 Mo; C to 1 Mo (×2); C to 3 Mo (×3); H to 1 Mo; O to 3 Mo; O to 2 Mo; H to 3 Mo"}, "top": {"eV_against_the_top_on_the_structures_mesh": 0.0, "parting_Mo1–C10_Å": 2.4, "forming_C14–H24_Å": 1.52, "bonded": "Mo to 4 Mo; C to 1 Mo (×2); C to 3 Mo (×3); H to 1 Mo (×2); O to 3 Mo; O to 2 Mo"}, "after": {"eV_against_the_top_on_the_structures_mesh": -0.28, "parting_Mo1–C10_Å": 2.52, "forming_C14–H24_Å": 1.15, "bonded": "Mo to 4 Mo; C to 1 Mo (×2); C to 3 Mo (×3); H to 1 Mo (×2); O to 3 Mo; O to 2 Mo"}}, "at_the_top": {"bonds_to_the_slab_Å": {"Mo1–Mo(s)": [2.79, 2.89, 3.02, 3.25], "C14–Mo(s)": [2.4], "C16–Mo(s)": [2.38, 2.41, 2.45], "H17–Mo(s)": [2.11], "C18–Mo(s)": [2.29], "C20–Mo(s)": [2.23, 2.25, 2.27], "O21–Mo(s)": [2.17, 2.19, 2.19], "C22–Mo(s)": [2.13, 2.19, 2.49], "O23–Mo(s)": [2.08, 2.32], "H24–Mo(s)": [1.82]}, "own_bonds_Å": {"Mo1–C2": 2.38, "Mo1–C5": 2.35, "C2–C5": 1.4, "Mo1–C7": 2.42, "C5–C7": 1.41, "Mo1–C10": 2.4, "C10–C12": 1.4, "C12–C14": 1.45, "C14–C16": 1.51, "C10–C18": 1.45, "C16–C18": 1.5, "Mo1–C20": 2.03, "C20–O21": 1.44, "Mo1–C22": 2.0, "C22–O23": 1.34}, "bader_charge_e": -2.67, "bader_charges_e": {"Mo1": 1.18, "C2": -0.16, "C5": -0.1, "C7": -0.17, "C10": -0.16, "C12": -0.06, "C14": -0.13, "C16": -0.38, "C18": -0.25, "C20": -0.41, "O21": -1.09, "C22": -0.17, "O23": -1.07}, "work_function_eV": {"the_layer_alone": 5.09, "with_it": 4.17}, "wavenumbers_cm-1": "945i 61 89 94 136 146 156 162 177 192 203 240 259 281 289 294 310 357 369 379 408 439 450 469 481 521 535 537 580 617 727 731 741 749 772 783 802 852 861 869 898 909 913 954 977 1005 1010 1016 1031 1065 1105 1139 1209 1213 1243 1266 1324 1397 1415 1465 1514 1628 2650 3005 3007 3034 3039 3044 3110 3126 3139 3149", "to_the_nearest_spectators_Å": ["H24–H(l) 1.95", "H17–H(l) 2.23", "H15–H(l) 2.51"]}}, "notes": ["Some of the clean face's values are from a cell of another width.", "The clean face's top is no saddle."], "doubts": ["Some of these results are doubtful; see the notes after them."], "notes_on_the_results": {"doubts": ["Mo(CH2CHCH2)Cp(CO)2* has a ring that lies on the surface, and holds its Mo by only one carbon, so it's well on the way to splitting.", "Mo(CH2CHCH2)Cp(CO)2* on the clean face has a ring that lies on the slab, and holds its Mo by only one carbon, so it's well on the way to splitting.", "In rev-vdW-DF2 1 of 5 starts of Mo(CH2CHCH2)Cp(CO)2* on the clean face didn't stay as they were. The lowest of those became MoCp(CO)2* + CH2CHCH2*, 0.60 eV above the given state, which may be short-lived.", "Past the top the new bond has formed, but the products are still joined. DFT didn't follow the rest of the way, so the barrier may be too low."]}, "run_times": ["a search for a fragment's layers with the learned potential PET-MAD (139 atoms): 1,909 s on 16 vCPUs (AMD EPYC).", "anneals by molecular dynamics, and relaxations with a learned potential, and not DFT (117 atoms): 124 s on one shared H100.", "relaxations with a learned potential, and not DFT (117 atoms): 2 s on one shared H100.", "rev-vdW-DF2 relaxation of a slab in our DFT code, 4 runs (117 atoms): 101 to 269 s each on 16 vCPUs (AMD EPYC, Intel Xeon).", "rev-vdW-DF2 single point on a slab in our DFT code, with a search for lower electronic states, 4 runs (117 to 141 atoms): 110 to 1,369 s each on 16 vCPUs (AMD EPYC, Intel Xeon).", "a search for a fragment's poses with the learned potential PET-MAD (122 atoms): 4,320 s on 16 vCPUs (Intel Xeon).", "a search for a step's saddles with the learned potential PET-MAD, 2 runs (123 to 141 atoms): 6,300 to 8,275 s each on 16 vCPUs (AMD EPYC, Intel Xeon).", "a search for a fragment's poses among spectators with the learned potential PET-MAD (140 atoms): 3,074 s on 16 vCPUs (Intel Xeon).", "rev-vdW-DF2 search for a saddle and its ends in our DFT code, with the learned potential PET-MAD choosing the steps (141 atoms): 7,496 s on 16 vCPUs (AMD EPYC).", "r²SCAN+rVV10 single point on a slab in our DFT code, with a search for lower electronic states, 2 runs (117 to 141 atoms): 406 to 476 s each on 16 vCPUs (AMD EPYC, Intel Xeon).", "optB88-vdW single point on a slab in our DFT code, with a search for lower electronic states, 2 runs (117 to 141 atoms): 147 to 152 s each on 16 vCPUs (Intel Xeon).", "RPBE single point on a slab in our DFT code, with a search for lower electronic states, 2 runs (117 to 141 atoms): 162 to 241 s each on 16 vCPUs (Intel Xeon).", "rev-vdW-DF2 force constants of an adsorbate by finite differences in our DFT code, 4 runs (141 atoms): 1,237 to 1,932 s each on 16 vCPUs (AMD EPYC, Intel Xeon)."]}